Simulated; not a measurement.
{"material": "perovskite CaZrO₃, as a (001) film at −3% biaxial strain", "wanted": "its permittivity, soft modes and gap, as a capacitor's dielectric", "series": ["perovskite CaMO₃, as a (001) film at −3% biaxial strain: M changes", "perovskite AZrO₃, as a (001) film at −3% biaxial strain: A changes", "perovskite CaZrO₃, as a (001) film under biaxial strain: the strain changes"], "method": "Plane-wave PAW DFT in VASP 6.6.1 (a patched build, r10 and r13), at 0 K and without spin, in a neutral periodic cell, Ca₄Zr₄O₁₂. It has a cutoff of 600 eV, mostly the GW potentials, a correction for Pulay stress, and 16 k-points, moved a quarter of a step off Γ. The learned potential PET-MAD searched for distortions from 34 shaken starts, in 2 orientations, and PBEsol relaxed its lowest minimum. Each functional relaxed the atoms and the lattice itself, and went on downhill wherever a vibration at Γ was unstable, alone or with a strain, whose stiffness was taken from the learned potential. So only distortions with this cell's period were tried. The film is a bulk cell with no surfaces, which can stretch and shear out of its plane. Its strain is counted from the stress-free cell's lattice in the same functional, made cubic at its own volume, and is positive in tension. Force constants are by central differences: along all 57 directions in PBEsol, and along the soft and polar ones (11 in r²SCAN+rVV10 and 11 in the LDA) in the others, with PBEsol's between the rest. Optical permittivities and Born charges are by perturbation theory, which VASP doesn't have for meta-GGAs. So each permittivity that is labelled r²SCAN+rVV10 has that functional's structure and forces, but PBEsol's optical part and Born charges on that structure. For fields of 1 MV/cm, the atoms are relaxed at fixed strain under the field's forces on their zero-field Born charges, with the symmetry that the field leaves. Gaps are on a finer mesh through Γ. A hybrid's is for the r²SCAN+rVV10 structure, as PBEsol's gap there plus the hybrid's change from it on a coarse mesh. The dielectric-dependent hybrid is PBE0 with its share of exact exchange set to 1 over PBEsol's mean optical permittivity there. In PBEsol and the LDA the force constants and the relaxations in a field have a real-space grid twice as fine as the structure's, since the force on Zr is sensitive to it.", "definitions": "Permittivities are relative and at fixed strain, for one domain with classical ions at 0 K, and have no part from moving walls, hopping defects or carriers. a, b and c are the conventional axes of the ideal perovskite structure, as this cell deforms them. Where it shears them, values along a, b and c are along the three perpendicular directions that lie nearest to them. A mean is a third of the trace. A numerical range is for every force constant being 0.1 eV/Å² stiffer or softer, and a permittivity is given as over a value where a direction that carries a dipole is too flat to resolve. The permittivity between two fields is the change in electric displacement over the change in field, each applied to the relaxed cell. An axis's soft mode is the lowest transverse vibration that gives at least a tenth of the ions' permittivity along it, or else the one that gives most. Where several give about a tenth, a slight change in the forces can change which that is. Even with no strain, a film's plane can split equal vibrations, and so their share. A negative frequency is an imaginary one. A polar distortion is one that allows a polarisation which the ions on their ideal sites wouldn't, and may be only a dopant's off-centring. Shifts are from the nearest ideal sites, less the anions' mean shift. Their polarisation has no part from the electrons, and includes that of the atoms that move around a dopant or vacancy, which isn't ferroelectricity. Space groups hold within 0.012 Å, and coordinations are Hoppe's effective ones. A cell's framework is the bonds of the cations on Zr's sites, up to 1.3 times each one's mean length. The cell counts as its phase while it keeps most of the ideal framework's bonds, gains few others, and keeps roughly its shape, so it may be tilted, distorted, or rebuilt around a dopant.", "known_errors": ["Against measurements, where the first method is judged by marks that were set beforehand. In these checks alone, a cell with any polar distortion counts as having a 1/ε of 0, since none of the measured crystals is ferroelectric.", "1/ε of zirconates, hafnates, scandates and like perovskites at room temperature, in r²SCAN+rVV10, PBEsol and the LDA: 22 values are off by a mean 10%, 13% and 11%, or with signs −2.5%, −8% and −2.3% (mark 20%). That passes.", "1/ε between undoped oxides or their axes, in r²SCAN+rVV10, PBEsol and the LDA: 20 changes are off by 23%, 24% and 26% of their mean size (mark 50%); the sign is right in 20, 20 and 20 of 20 (mark 80%). That passes. Scored again afterwards, with each polar cell's own permittivity: 20 changes are off by 24%, 26% and 26% of their mean size; the sign is right in 20, 19 and 20 of 20.", "Anatase's soft mode under strain, with no measurement on strained rutile, in r²SCAN+rVV10, PBEsol and the LDA: 3 changes are off by 113%, 121% and 62% of their mean size (mark 50%); the sign is right in 3, 3 and 3 of 3 (mark 100%). That misses.", "The permittivity in a field has no check against measurements for such oxides.", "Undoped oxides' soft modes at room temperature, in r²SCAN+rVV10, PBEsol and the LDA: 11 values are off by a mean 17%, 27% and 15%, or with signs −14%, −27% and −9% (mark 15%). That misses.", "Lattice constants from rutile to RuO₂, IrO₂ and SnO₂, in r²SCAN+rVV10, PBEsol and the LDA: 6 changes are off by 10%, 17% and 16% of their mean size (mark 20%); the sign is right in 6, 6 and 6 of 6 (mark 100%). That passes.", "Undoped oxides' lattice constants at room temperature, in r²SCAN+rVV10, PBEsol and the LDA: 12 values are off by a mean 0.2%, 0.3% and 1.2%, or with signs −0.2%, −0.3% and −1.2% (mark 0.5%). That passes.", "Undoped oxides' optical permittivity, which for the first method is PBEsol's on its structure, in r²SCAN+rVV10, PBEsol and the LDA: 7 values are off by a mean 15%, 16% and 15%, or with signs 15%, 16% and 15% (mark 10%). That misses.", "Undoped oxides' gaps, mostly optical ones, in HSE06, the dielectric-dependent hybrid, r²SCAN+rVV10, PBEsol and the LDA: 18 values are off by a mean 8%, 6%, 29%, 42% and 40%, or with signs −2.6%, 3.0%, −29%, −42% and −40% (mark 10%); 11 changes are off by 38%, 20%, 38%, 48% and 43% of their mean size (mark 50%); the sign is right in 10, 11, 10, 9 and 10 of 11 (mark 80%). That passes.", "A ferroelectric cell's permittivity is that of one frozen domain. So a dopant or strain that makes it more polar can lower it here, and yet raise it at room temperature, by bringing the Curie point nearer. No such permittivity has a check against measurements.", "A finer k-mesh moved a soft mode's force constant by up to 0.1 eV/Å² in rutile, anatase and SrTiO₃, which is about 3% of a permittivity of 100, and 30% of one of 1,000. Equivalent axes can differ by as much. Four cases were repeated whole on finer meshes, which moved their gaps by under 1%.", "In the first 63 repeats in Quantum ESPRESSO, with other potentials, PBEsol's 1/ε differed by a median 3%. Soft crystals differed more: KTaO₃'s permittivity was about 330 here and 2,500 there, and BaO's 109 and 75.", "The learned potential slightly favours polar forms. Of the first 135 cells that were searched again from another seed, two ended lower, by 1 and 4 meV per formula unit. "], "static_permittivity_normal_to_the_film": {"r²SCAN+rVV10": 41.4, "PBEsol": 46.5, "LDA": 40.8}, "static_permittivity_along_a_b_c": {"r²SCAN+rVV10": [21.0, 42.2, 41.4], "PBEsol": [22.1, 50.0, 46.5], "LDA": [20.5, 52.3, 40.8]}, "mean_static_permittivity": {"r²SCAN+rVV10": 34.9, "PBEsol": 39.5, "LDA": 37.9}, "optical_permittivity_along_a_b_c": {"PBEsol on the r²SCAN+rVV10 structure": [4.73, 4.62, 4.76], "PBEsol": [4.74, 4.62, 4.76], "LDA": [4.75, 4.63, 4.77]}, "normal to the film": {"static_permittivity's_numerical_range": {"r²SCAN+rVV10": [40.2, 42.7], "PBEsol": [44.9, 48.3], "LDA": [39.5, 42.2]}, "permittivity_between_fields_of_±1_MV_per_cm": {"r²SCAN+rVV10": 40.6, "PBEsol": 47.0, "LDA": 40.4}, "polarisation_gained_in_each_field_uC_per_cm2": {"r²SCAN+rVV10": [3.51, 3.51], "PBEsol": [4.07, 4.07], "LDA": [3.48, 3.48]}, "energy_stored_in_each_field_J_per_cm3": {"r²SCAN+rVV10": [1.73, 1.73], "PBEsol": [2.04, 2.04], "LDA": [1.73, 1.73]}}, "soft_mode_along_a_b_c_per_cm": {"r²SCAN+rVV10": [224, 80, 116], "PBEsol": [215, 71, 109], "LDA": [221, 65, 112]}, "its_share_of_the_ions'_permittivity": {"r²SCAN+rVV10": [0.32, 0.5, 0.37], "PBEsol": [0.26, 0.58, 0.41], "LDA": [0.3, 0.62, 0.38]}, "the_cell's_lowest_and_highest_optical_vibration_per_cm": {"PBEsol": [71, 794]}, "gap_eV": {"r²SCAN+rVV10": 4.55, "PBEsol": 3.98, "LDA": 3.99, "HSE06": 5.67, "dielectric-dependent hybrid": 6.07}, "dielectric-dependent_hybrid's_share_of_exact_exchange": 0.213, "space_group": {"r²SCAN+rVV10": "P2_1/m", "PBEsol": "P2_1/m", "LDA": "P2_1/m"}, "a_b_c_A": {"r²SCAN+rVV10": [3.879, 3.879, 4.091], "PBEsol": [3.871, 3.871, 4.082], "LDA": [3.836, 3.836, 4.048]}, "angles_deg": {"r²SCAN+rVV10": [90.0, 92.0, 90.0], "PBEsol": [90.0, 92.0, 90.0], "LDA": [90.0, 92.1, 90.0]}, "volume_per_formula_unit_A3": {"r²SCAN+rVV10": 61.53, "PBEsol": 61.14, "LDA": 59.52}, "mean_polar_shift_of_Zr_along_a_b_c_A": {"r²SCAN+rVV10": [0.0, 0.0, 0.0], "PBEsol": [0.0, 0.0, 0.0], "LDA": [0.0, 0.0, 0.0]}, "mean_angle_at_the_anions_that_join_octahedra_deg": {"r²SCAN+rVV10": 143.5, "PBEsol": 143.4, "LDA": 142.6}, "as_a_film": {"normal_along_a_b_c": [0.02, 0.0, 1.0], "mean_stress_in_the_plane_GPa": {"r²SCAN+rVV10": -10.4, "PBEsol": -10.0, "LDA": -10.5}, "energy_over_the_stress-free_cell_meV_per_formula_unit": {"r²SCAN+rVV10": 121.6, "PBEsol": 115.3, "LDA": 117.9}}, "what_explains_them_in_r²SCAN+rVV10": {"by_element": {"Ca": {"mean_bond_A": 2.397, "shortest_bond_A": 2.267, "coordination": 6.3, "largest_shift_A": 0.33, "mean_PBEsol_born_charge_along_a_b_c_e": [2.43, 2.32, 2.47]}, "Zr": {"mean_bond_A": 2.077, "shortest_bond_A": 2.05, "coordination": 5.9, "largest_shift_A": 0.0, "mean_PBEsol_born_charge_along_a_b_c_e": [5.95, 5.76, 5.71]}, "O": {"largest_shift_A": 0.7, "mean_PBEsol_born_charge_along_a_b_c_e": [-2.79, -2.69, -2.73]}}, "framework's_bonds": {"ideal": 24, "lost": 0, "new": 0}, "valence_edge": {"over_the_mean_potential_at_the_oxygen_cores_eV": 121.5, "elements'_shares": {"O": 0.96}}, "conduction_edge": {"over_the_mean_potential_at_the_oxygen_cores_eV": 126.05, "elements'_shares": {"Zr": 0.85, "O": 0.08, "Ca": 0.07}}}, "changes": {"from": "perovskite CaZrO₃, as a (001) film at 0% biaxial strain", "1000 over the static permittivity normal to the film": {"r²SCAN+rVV10": -10.0, "PBEsol": -10.3, "LDA": -10.9, "methods_agree_on_the_sign": "yes"}, "1000 over the mean static permittivity": {"r²SCAN+rVV10": 1.1, "PBEsol": 0.5, "LDA": -1.1, "methods_agree_on_the_sign": "no"}, "the permittivity between fields of ±1 MV/cm normal to the film": {"r²SCAN+rVV10": 11.3, "PBEsol": 15.4, "LDA": 12.2, "methods_agree_on_the_sign": "yes"}, "the gap, in eV": {"r²SCAN+rVV10": -0.03, "PBEsol": -0.04, "LDA": -0.05, "HSE06": -0.01, "dielectric-dependent hybrid": -0.02, "methods_agree_on_the_sign": "too close to tell"}}, "r²SCAN+rVV10_structure": {"cell_A": [[3.739, 0.0, 4.088], [-4.02, 0.0, 4.088], [0.0, -7.759, 0.0]], "fractional_positions": {"Ca": "0.0071 0.0546 0.5000; 0.9929 0.9454 0.0000; 0.4806 0.5557 0.5000; 0.5194 0.4443 0.0000", "Zr": "0.0000 0.5000 0.7500; 0.0000 0.5000 0.2500; 0.5000 0.0000 0.7500; 0.5000 0.0000 0.2500", "O": "0.8832 0.4608 0.5000; 0.1168 0.5392 0.0000; 0.3051 0.3017 0.6848; 0.6170 0.9465 0.5000; 0.3051 0.3017 0.3152; 0.3830 0.0535 0.0000; 0.1971 0.8007 0.6956; 0.1971 0.8007 0.3044; 0.8029 0.1993 0.8044; 0.6949 0.6983 0.8152; 0.8029 0.1993 0.1956; 0.6949 0.6983 0.1848"}}, "run_times": ["a search with the learned potential PET-MAD, 2 runs (20 atoms): 62 to 64 s each on 16 vCPUs (AMD EPYC).", "PBEsol relaxation in VASP, 4 runs (20 atoms): 86 to 165 s each on 16 vCPUs (AMD EPYC, Intel Xeon).", "PBEsol forces on displaced atoms in VASP, 8 runs (20 atoms): 540 to 1,186 s each on 16 vCPUs (AMD EPYC, Intel Xeon).", "r²SCAN+rVV10 relaxation in VASP, 2 runs (20 atoms): 531 to 686 s each on 16 vCPUs (AMD EPYC, Intel Xeon).", "PBEsol permittivity and Born charges by perturbation theory in VASP, 3 runs (20 atoms): 410 to 764 s each on 16 vCPUs (AMD EPYC, Intel Xeon).", "r²SCAN+rVV10 forces on displaced atoms in VASP, 5 runs (20 atoms): 523 to 871 s each on 16 vCPUs (AMD EPYC).", "r²SCAN+rVV10 relaxation under constant forces in VASP (20 atoms): 637 s on 16 vCPUs (Intel Xeon).", "r²SCAN+rVV10 levels on a fine mesh in VASP (20 atoms): 326 s on 16 vCPUs (Intel Xeon).", "PBEsol relaxation under constant forces in VASP (20 atoms): 290 s on 16 vCPUs (AMD EPYC).", "PBEsol levels on a fine mesh in VASP, 3 runs (20 atoms): 126 to 387 s each on 16 vCPUs (AMD EPYC, Intel Xeon).", "LDA relaxation in VASP, 2 runs (20 atoms): 137 to 154 s each on 16 vCPUs (AMD EPYC).", "LDA forces on displaced atoms in VASP, 3 runs (20 atoms): 442 to 524 s each on 16 vCPUs (AMD EPYC, Intel Xeon).", "LDA permittivity and Born charges by perturbation theory in VASP (20 atoms): 391 s on 16 vCPUs (Intel Xeon).", "LDA relaxation under constant forces in VASP (20 atoms): 254 s on 16 vCPUs (AMD EPYC).", "LDA levels on a fine mesh in VASP (20 atoms): 158 s on 16 vCPUs (AMD EPYC).", "HSE06 single point in VASP, 2 runs (20 atoms): 324 to 498 s each on 32 vCPUs (AMD EPYC).", "dielectric-dependent hybrid single point in VASP (20 atoms): 353 s on 32 vCPUs (AMD EPYC)."]}